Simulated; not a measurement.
{"material": "amorphous Ge₃₁Te₅₆Se₁₃", "nominal_atomic_percent": {"Ge": 31.0, "Se": 13.0, "Te": 56.0}, "how_its_cells_were_made": "A learned potential (a NEP) cooled 6 melts of about 100 atoms (starting temperature 1200 K) at 0.7 K/ps, under 0.3 GPa, and another, PET-MAD, annealed them. VASP, in r²SCAN+rVV10 without spin, then relaxed each glass's atoms and volume at 0 K. The melts were cooled under a load, which was chosen to bring six trial glasses near their measured densities. So fast a quench leaves more disorder than a real glass has, and the composition may really crystallise or unmix.", "cells": 6, "density": {"method": "The volume that VASP's r²SCAN+rVV10 gave after the learned potential's quench.", "known_error": "It was about 4% under the measured density in 32 chalcogenide glasses and films.", "g_per_cm3": 5.25}, "thermal_conductivity": {"method": "Calculated by the harmonic theory of Allen and Feldman, in r²SCAN+rVV10 without spin, by our plane-wave PAW DFT code. That relaxed each cell's atoms again at its volume, to 0.003 eV/Å, and found its force constants by perturbation theory, at 300 eV and Γ. They were interpolated to 4×4×4 wavevectors, with the long-ranged forces of the Born charges. Those forces are left out in cells 1, 2, 3, 4 and 6, where the filled and empty levels at that k-point, which may be a defect's, lie within 0.5 eV, and the levels there are smeared by 0.05 eV. A mode's diffusivity sums its couplings to the others by the heat flux, and we gave that sum's delta function a Gaussian's standard deviation of 0.3 meV, which is four spacings of the lower half of the modes. The modes have Bose–Einstein statistics, and the structure is frozen at every temperature. Anharmonicity, the long free paths of sound waves, any electrons' heat and a film's interfaces are left out.", "known_error": "It usually reads low, and it failed its check on changes. For about 35 chalcogenide glasses and films at room temperature, it gave a median of about 0.75 of the measured value, and 0.6 to 1.15 for eight in ten. Most bulk selenides read about 0.7, as did Ge₂Sb₂Te₅, the best-measured film, while one laboratory's films and two Te-rich glasses mostly read high. It followed the changes among bulk Ge–Ga–Se glasses, but among like tellurides it did worse than assuming none. Other temperatures are unchecked, and many such glasses soften or crystallise below 600 K.", "numerical_tests": "In tests on about ten chalcogenide cells, another k-point moved the value at 300 K by up to 4%, and the recommended 500 eV by about 1% at most. Leaving out the Born charges' forces lowered it by 2 to 6%. VASP's force constants, with our own sum, gave 7% more in one cell. Twice the atoms moved GeSe₂'s by −1 ± 3%.", "cautions": ["Some of these results are doubtful; see the notes after them."], "at_300_k_w_per_m_k": 0.135, "its_standard_error_over_the_cells": 0.002, "by_cell_at_300_k_w_per_m_k": {"1": 0.138, "2": 0.131, "3": 0.135, "4": 0.127, "5": 0.139, "6": 0.141}, "thermal_diffusivity_at_300_k_mm2_per_s": 0.112, "by_temperature_w_per_m_k": {"100 K": 0.127, "150 K": 0.132, "200 K": 0.134, "250 K": 0.135, "300 K": 0.135, "400 K": 0.136, "500 K": 0.136, "600 K": 0.136}, "notes_on_the_results": {"cautions": ["In cells 2 and 5, some interpolated modes away from Γ are imaginary, and are left out."]}}, "minimum_thermal_conductivity": {"method": "Cahill and Pohl's formula, for comparison, with the speeds of sound from Voigt's averages of VASP's r²SCAN+rVV10 elastic constants. For those a learned potential proposed how the ions follow a strain.", "known_error": "It reads high. For about 35 chalcogenides, the value at 300 K was a median 1.3 times the measured one, and 1.1 to 2.1 for eight in ten. Such cells' Young's moduli average about 14% under the measured ones, so the speeds are probably a little low.", "longitudinal_and_transverse_speeds_km_per_s": [2.3, 1.25], "at_300_k_w_per_m_k": 0.26, "at_high_temperature_w_per_m_k": 0.26}, "thermodynamics": {"method": "Our harmonic sums over the same r²SCAN+rVV10 modes of our DFT code, at constant volume.", "known_error": "They weren't checked against measurements. They leave out anharmonicity, expansion, the glass transition and the configurational entropy.", "heat_capacity_j_per_g_k": {"100 K": 0.185, "150 K": 0.21, "200 K": 0.222, "250 K": 0.228, "300 K": 0.231, "400 K": 0.234, "500 K": 0.236, "600 K": 0.237}, "vibrational_entropy_at_300_k_j_per_k_and_mole_of_atoms": 46.0, "zero_point_energy_mev_per_atom": 21.5}, "vibrations": {"method": "Our sums over the same harmonic r²SCAN+rVV10 modes and Allen–Feldman diffusivities of our DFT code, with the cells pooled. A participation ratio is 1 where all atoms share a mode's energy equally.", "known_error": "They weren't checked against measurements. In four cells of various glasses, VASP's wavenumbers agreed within about 5 cm⁻¹ (root mean square). So small a cell describes the lowest band poorly, and overstates a localised mode's participation ratio.", "columns": ["per cent of the modes", "their mean diffusivity in mm²/s", "per cent of the conductivity at 300 K", "their mean participation ratio at Γ", "per cent of the infrared intensity at Γ, by the Born charges of cell 5"], "by_wavenumber_per_cm": {"0 to 20": [2.8, 0.493, 12.8, 0.34, 1.1], "20 to 40": [10.7, 0.275, 27.4, 0.44, 3.1], "40 to 60": [14.6, 0.19, 25.7, 0.45, 7.1], "60 to 80": [15.0, 0.135, 18.6, 0.45, 10.3], "80 to 100": [10.7, 0.084, 8.2, 0.36, 7.4], "100 to 120": [5.3, 0.038, 1.9, 0.19, 8.0], "120 to 140": [6.0, 0.029, 1.6, 0.16, 8.3], "140 to 160": [6.6, 0.022, 1.3, 0.14, 9.1], "160 to 180": [6.0, 0.014, 0.7, 0.1, 7.6], "180 to 200": [3.9, 0.011, 0.4, 0.07, 5.7], "200 to 220": [5.8, 0.013, 0.6, 0.08, 10.4], "220 to 240": [5.6, 0.012, 0.6, 0.09, 7.7], "240 to 260": [3.2, 0.007, 0.2, 0.06, 7.8], "260 to 280": [2.7, 0.004, 0.1, 0.05, 5.7], "280 to 300": [1.1, 0.001, 0.0, 0.04, 0.9], "300 to 320": [0.1, 0.0, 0.0, 0.03, 0.0]}}, "run_times": ["r²SCAN+rVV10 relaxation, perturbation theory and Allen–Feldman sums in our DFT code, 5 runs (100 atoms): 2,825 to 3,215 s each on 16 vCPUs (AMD EPYC).", "r²SCAN+rVV10 relaxation, perturbation theory with a field and Allen–Feldman sums in our DFT code (100 atoms): 3,012 s on 16 vCPUs (AMD EPYC)."]}